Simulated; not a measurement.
{"series": "Capture at the levels of v_Te in zinc-blende ZnTe", "what_changes": "the charge", "about": "These values are gathered from the members' own records, and the series may have further members that aren't given here. A pair of members is compared in the methods that have both. The methods disagree on it if two put it in opposite orders, each by more than any stated margin, and it's otherwise too close to tell if one is within that margin. Signs are counted likewise. A percentage is null where the mean size is within the margin. Agreement between methods doesn't show that they're right.", "quantities": [{"quantity": "the level above the valence band, in eV", "methods_and_checks": ["DFT, in supercells of 120 to 224 sites, with the screened hybrid HSE06, r²SCAN with 1/ε∞ of exact exchange (DD-r²SCAN), the middle-range hybrid HISS and plain r²SCAN. Each has its own band edges and its own curves, along the line between the two charges' minima. A small v is a vacancy. HSE06's levels passed their lab check, missing 55 measured ones, mostly in Si, Ge and GaN, by 0.13 eV on average (10% of the gap), while HISS's and r²SCAN's failed it. HSE06's differences within a host missed by 0.14 eV, nearly their own mean size, its only three in oxides were about 0.4 eV too shallow, and no gate oxide or silicon nitride was checked."], "members": [{"member": "(+2/+1)", "note": "+1 is never the stable charge. Its own record has further notes.", "HSE06": 1.56, "DD-r²SCAN": 1.62, "HISS": 1.79, "r²SCAN": 1.24}, {"member": "(+1/0)", "note": "+1 is never the stable charge. Its own record has further notes.", "HSE06": 0.56, "DD-r²SCAN": 0.7, "HISS": 0.86, "r²SCAN": 0.29}], "agreement": {"margin": 0.03, "all methods": {"on_each_member's_sign": {"disagree": 0}, "on_each_pair's_order": {"disagree": 0}}, "DD-r²SCAN against HSE06": {"on_each_member's_sign": {"disagree": 0}, "on_each_pair's_order": {"disagree": 0}, "mean_absolute_difference_as_percent_of_the_mean_size": 9.4, "mean_absolute_difference_in_changes_between_members_as_percent_of_their_mean_size": 8.0}, "HISS against HSE06": {"on_each_member's_sign": {"disagree": 0}, "on_each_pair's_order": {"disagree": 0}, "mean_difference": 0.265, "mean_absolute_difference_as_percent_of_the_mean_size": 25.0, "mean_absolute_difference_in_changes_between_members_as_percent_of_their_mean_size": 7.0}, "r²SCAN against HSE06": {"on_each_member's_sign": {"disagree": 0}, "on_each_pair's_order": {"disagree": 0}, "mean_difference": -0.295, "mean_absolute_difference_as_percent_of_the_mean_size": 27.8, "mean_absolute_difference_in_changes_between_members_as_percent_of_their_mean_size": 5.0}}}, {"quantity": "the mean of the two charges' relaxation energies, in eV", "methods_and_checks": ["DFT, in supercells of 120 to 224 sites, with the screened hybrid HSE06, r²SCAN with 1/ε∞ of exact exchange (DD-r²SCAN), the middle-range hybrid HISS and plain r²SCAN. Each has its own band edges and its own curves, along the line between the two charges' minima. A small v is a vacancy. These missed their lab check: 20 in HSE06, mostly in GaN, were too large by 0.17 eV on average (53% of their mean), as an offset and not a factor, though changes within a host were good to 28%."], "members": [{"member": "(+2/+1)", "note": "+1 is never the stable charge. Its own record has further notes.", "HSE06": 0.78, "DD-r²SCAN": 0.8, "HISS": 0.78, "r²SCAN": 0.73}, {"member": "(+1/0)", "note": "+1 is never the stable charge. Its own record has further notes. HSE06's, DD-r²SCAN's, HISS's and r²SCAN's rest on an extended curve.", "HSE06": 1.03, "DD-r²SCAN": 1.09, "HISS": 1.15, "r²SCAN": 0.99}], "agreement": {"margin": 0.03, "all methods": {"on_each_member's_sign": {"disagree": 0}, "on_each_pair's_order": {"disagree": 0}}, "DD-r²SCAN against HSE06": {"on_each_member's_sign": {"disagree": 0}, "on_each_pair's_order": {"disagree": 0}, "mean_difference": 0.04, "mean_absolute_difference_as_percent_of_the_mean_size": 4.4, "mean_absolute_difference_in_changes_between_members_as_percent_of_their_mean_size": 16.0}, "HISS against HSE06": {"on_each_member's_sign": {"disagree": 0}, "on_each_pair's_order": {"disagree": 0}, "mean_difference": 0.06, "mean_absolute_difference_as_percent_of_the_mean_size": 6.6, "mean_absolute_difference_in_changes_between_members_as_percent_of_their_mean_size": 48.0}, "r²SCAN against HSE06": {"on_each_member's_sign": {"disagree": 0}, "on_each_pair's_order": {"disagree": 0}, "mean_difference": -0.045, "mean_absolute_difference_as_percent_of_the_mean_size": 5.0, "mean_absolute_difference_in_changes_between_members_as_percent_of_their_mean_size": 4.0}}}, {"quantity": "the classical barrier to capturing an electron, in eV, where the level is in the gap and the curves give one under 2.5", "methods_and_checks": ["DFT, in supercells of 120 to 224 sites, with the screened hybrid HSE06, r²SCAN with 1/ε∞ of exact exchange (DD-r²SCAN), the middle-range hybrid HISS and plain r²SCAN. Each has its own band edges and its own curves, along the line between the two charges' minima. A small v is a vacancy. These missed their lab check: half of 16 in HSE06 were 0.12 to 2.3 eV where the measured activation energy is under 0.09, so a high one doesn't show that the real capture is slow."], "members": [{"member": "(+2/+1)", "note": "+1 is never the stable charge. Its own record has further notes. HSE06's and DD-r²SCAN's rest on an extended curve.", "HSE06": 0.01, "r²SCAN": 0.0}, {"member": "(+1/0)", "note": "+1 is never the stable charge. Its own record has further notes.", "r²SCAN": 0.07}]}, {"quantity": "the classical barrier to capturing a hole, in eV, where the level is in the gap and the curves give one under 2.5", "methods_and_checks": ["DFT, in supercells of 120 to 224 sites, with the screened hybrid HSE06, r²SCAN with 1/ε∞ of exact exchange (DD-r²SCAN), the middle-range hybrid HISS and plain r²SCAN. Each has its own band edges and its own curves, along the line between the two charges' minima. A small v is a vacancy. These missed their lab check: half of 16 in HSE06 were 0.12 to 2.3 eV where the measured activation energy is under 0.09, so a high one doesn't show that the real capture is slow."], "members": [{"member": "(+2/+1)", "note": "+1 is never the stable charge. Its own record has further notes. DD-r²SCAN's and HISS's rest on an extended curve.", "r²SCAN": 0.03}, {"member": "(+1/0)", "note": "+1 is never the stable charge. Its own record has further notes. HSE06's, DD-r²SCAN's, HISS's and r²SCAN's rest on an extended curve.", "HSE06": 0.04, "DD-r²SCAN": 0.01, "HISS": 0.01}]}]}